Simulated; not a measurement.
{"formula": "BP", "space_group": "F-43m", "property": "refractive index and optical absorption", "method": {"name": "r²SCAN by independent particles, moved to HSE06's gap, without excitons, local fields, phonons or spin–orbit coupling", "program": "dft", "known_error": "In our tests on 54 crystals with direct gaps over 1.2 eV, it missed the refractive index measured below the gap by 3% on average, while Abbe numbers were about a quarter too high, and absorption near the edge was often only half the measured."}, "notes": ["The onsets share the error of HSE06's gap. In our tests on 150 semiconductors to which it gave 1 to 4 eV, HSE06 missed the measured gap by 0.3 eV on average, and was up to about 1 eV too narrow in ionic ones.", "The remaining notes are on the crystal's structure and ground state.", "The gap in r²SCAN is typically 20 to 30% too narrow, by our tests."], "caution": "Some of these results are doubtful; see the notes after them.", "values": {"refractive_index_at_long_wavelengths": 2.83, "electronic_permittivity": 8.02, "refractive_index_at_589_nm": 2.95, "abbe_number": null, "onset_of_direct_absorption_at_1_per_μm_eV": 4.34, "onset_above_band_gap_eV": 2.38, "onset_of_direct_absorption_at_10_per_μm_eV": 4.43, "direct_absorption_at_589_nm_per_μm": 0, "efficiency_of_an_ideal_solar_cell_0.5_μm_thick_by_direct_absorption_percent": 0.0}, "measured": ["The measured refractive index is 2.98 ± 0.05, for light of 778 nm, from Brewster's angle, on a single crystal (Mahat et al., Physical Review Materials, 2021).", "An index that is measured with visible or near-infrared light lies above its long-wavelength limit, and the more so the nearer the light is to the gap.", "Measured: electronic permittivity 8.2 (zinc-blende).", "Measured: electronic permittivity 8.6 (zincblende).", "Measured: refractive index 3 (at 632.8 nm, 298 K, Brewster angle).", "Measured: refractive index 3.", "Measured: refractive index 3.1 (at 589 nm)."], "structure": {"cell": {"a": 4.537}, "sites": [["B", "4a", 0, 0, 0], ["P", "4c", 0.25, 0.25, 0.25]], "relaxed_in": "r²SCAN", "starting_structure": "a measured one from the Crystallography Open Database"}, "ground_state": {"method": "r²SCAN", "program": "dft", "energy_above_hull_meV_per_atom": 0, "magnetic_order": "none"}, "notes_on_the_results": {"notes": ["Every transition is moved up by 0.74 eV, which makes the least direct gap 4.34 eV, as in HSE06. The band gap in HSE06 is 1.96 eV, and without phonons nothing is absorbed between the two.", "The transition across r²SCAN's least direct gap, at Γ, is allowed: its Kane energy 2|p|²/m is 12 eV, as a mean over polarisations. Several states lie at each end, and the Kane energy is summed over those at one end.", "Up to 11 eV, the mean ε₂, smoothed, has a peak of 44 at 7.0 eV.", "The index rises by 0.0899 from 656 to 486 nm, for an Abbe number of 21.7, which doesn't count, since the crystal absorbs at or near those wavelengths.", "Sunlight (AM1.5G) offers 15.5 mA/cm² above the band gap of 1.96 eV, of which a film 500 nm thick on a mirror, with no reflection at its front, absorbs 0.0. With only the radiative loss of a perfect absorber with that gap, a film's efficiency would be 0.0%. That counts only direct absorption. With so indirect a gap a real film also absorbs with a phonon's help, as silicon does, and could be far more efficient."]}, "run_times": {"this_property": ["HSE06 single point with band energies (2 atoms, 9×9×9 k-mesh, bands at 2 k-points): 5 s on 16 vCPUs (Intel Xeon).", "r²SCAN single point with independent-particle optics, 2 runs (2 atoms, 9×9×9 k-mesh): 2 s (1 k-point for the optics, 5 empty bands) and 3 s (7 empty bands) on 4 vCPUs (Intel Xeon).", "Together these used 1.7 vCPU-minutes."]}}